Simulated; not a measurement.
{"formula": "Zr5Sn3Ge", "space_group": "P6_3/mcm", "property": "optical response and colour of a metal", "method": {"name": "r²SCAN", "program": "dft", "known_error": "In our tests on 21 metals, its reflectance near 633 nm missed the measured one by 4 percentage points in the median, but by 19 to 28 in copper, TiN and AuAl₂, and in an earlier test by 38 in VN."}, "notes": ["The spectrum is that of independent particles, without local fields or spin–orbit coupling. The free electrons' damping isn't calculated, but taken as 0.1 eV. The transitions between bands are smeared by 0.1 eV, and their lifetimes, which would smooth peaks and dips, are left out.", "A reflectance is a flat surface's at normal incidence, and the colour is that of its mirror reflection in daylight. They and ε are means over polarisations. The film is free-standing and has that mean ε, and the sunlight is AM1.5G. The sphere is far smaller than the wavelength, and a value for a range is a mean over photon energy.", "The lowest plasmon is taken as the first energy at which ε₁ rises through zero with an ε₂ under 2, or under 5 if that zero is sharp. The strongest peak of energy loss can lie far higher. Over 8 eV ε₁ often grazes zero, so the plasmon can be many eV wide, and another zero could have counted. Its energy hasn't been tested against measurement."], "values": {"unscreened_plasma_energy_of_free_electrons_eV": 2.85, "least_unscreened_plasma_energy_over_polarisations_eV": 2.24, "polarisation_of_plasmon_and_onset": "along c", "lowest_plasmon_eV": 16.56, "interband_onset_eV": null, "reflectance_percent": {"450 nm": 46, "550 nm": 48, "633 nm": 52, "650 nm": 51}, "permittivity_at_633_nm": {"ε1": 6.0, "ε2": 22}, "interband_ε2": {"0.5 eV": 37, "0.75 eV": 28, "1 eV": 24, "1.25 eV": 19, "1.5 eV": 21, "2 eV": 22, "3 eV": 15, "5 eV": 11}, "colour_CIELAB": {"L*": 75, "a*": 3, "b*": 3, "C*": 4}, "sunlight_absorbed_by_an_opaque_piece_percent": 49, "daylight_through_a_10_nm_film_percent": 25, "width_of_hyperbolic_range_eV": 0.0, "absorption_of_a_small_sphere_in_water_um2_per_um3": {"400 to 700 nm": 13, "700 to 1350 nm": 5.1}, "mean_interband_ε2_from_800_to_2500_nm": 24}, "structure": {"cell": {"a": 8.701, "c": 5.898}, "sites": [["Zr", "4d", "1/3", "2/3", 0], ["Zr", "6g", 0.2622, 0, 0.25], ["Sn", "6g", 0.6063, 0, 0.25], ["Ge", "2b", 0, 0, 0]], "relaxed_in": "r²SCAN", "starting_structure": "a guess, made by putting other elements into another crystal's structure, and relaxing or resizing it with learned potentials"}, "ground_state": {"method": "r²SCAN", "program": "dft", "energy_above_hull_meV_per_atom": 0, "magnetic_order": "none"}, "notes_on_the_results": {"notes": ["The free electrons' plasma energy is 2.85 eV (2.2 across c and 3.8 along c). The plasmon is given for light polarised along c, where the crystal conducts best. That polarisation's ε₁ first rises through zero at 1.15 eV, but with an ε₂ of 23 that is too damped to count as a plasmon. The lowest zero that is sharp, or has little loss, is the plasmon at 16.56 eV.", "For light polarised along c, the ε₂ of the transitions between bands is already over 1 at 0.3 eV, the lowest energy that is looked at, so no onset is given. A clear window, in which it stays under 1 just above the plasmon, is looked for only where the plasmon lies under 5 eV.", "The absorption of a small sphere of it in water has no strong, clear peak between 0.5 and 5 eV, but rises to 46 μm² per μm³ by 5 eV. The sphere's plasmon needs ε₁ near −3.5 and a small ε₂.", "From 0.57 eV to 1.14 eV, ε₁ is negative for one polarisation and positive for another, and that is the widest of several such stretches. But to count as hyperbolic it has to be larger in size than ε₂ in both, and no such range is 0.05 eV wide. Within that stretch it comes nearest at 0.80 eV, where ε is 8.6 + 29i across c and −12 + 28i along c."]}, "run_times": {"this_property": ["r²SCAN single point with independent-particle optics (18 atoms, 200 k-points, 278 bands, k·p interpolation between the k-points): 2.6 min on 4 vCPUs (AMD EPYC)."]}}